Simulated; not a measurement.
{"series": "WOCl3* → WCl3* + O*, on the clean faces of conductors", "what_changes": "the face", "about": "These values are gathered from the members' own records, and the series may have further members that aren't given here. A pair of members is compared in the methods that have both. The methods disagree on it if two put it in opposite orders, each by more than any stated margin, and it's otherwise too close to tell if one is within that margin. Signs are counted likewise. A percentage is null where the mean size is within the margin. Agreement between methods doesn't show that they're right.", "quantities": [{"quantity": "the reaction's energy, in eV", "methods_and_checks": ["Plane-wave PAW DFT. rev-vdW-DF2 made the structures and vibrations, from starts that learned potentials proposed, and r²SCAN+rVV10, optB88-vdW and RPBE are single points on those structures. optB88-vdW is close kin to rev-vdW-DF2, so their agreement shows little, and RPBE has no dispersion, so it binds large fragments too weakly. A star marks what is adsorbed. Each fragment is alone in its cell on a clean face, where a film that grows is crowded and rough. Energies are electronic, with no zero-point energy unless they say so. Against 9 binding energies of H, O and small molecules on Ru, Rh and Ir, derived from measurements, the mean absolute error was 0.33 eV (29% of the mean size) in rev-vdW-DF2, 0.49 (43%) in r²SCAN+rVV10, 0.33 (29%) in optB88-vdW and 0.29 (25%) in RPBE. In rev-vdW-DF2, all of them were too strong. RPBE's error is mostly that of NH₃ and two alkanes, which it binds too weakly or not at all. In rev-vdW-DF2, 7 differences between them of over 0.2 eV (0.61 on average) were 25% off, and 100% had the right sign. So rev-vdW-DF2 missed our pass mark (0.2 eV and 25%, with differences under 50% off and 85% right in sign). Trends between faces are barely tested. No measured case had a halogen, a precursor or a large ligand, or was on Mo or a compound. In all 26 whole reactions that were checked against tabulated enthalpies (of metal halides, carbonyls and RuO₄), all four methods put the way from the gaseous precursor to the film too far uphill, by a mean 1.6 to 1.9 eV a molecule (47% to 57% of the mean size). Their spread doesn't show this error, and how it's shared among the steps is unknown."], "members": [{"member": "W(110)", "rev-vdW-DF2": -0.39, "r²SCAN+rVV10": -0.46, "optB88-vdW": -0.35, "RPBE": -0.35}, {"member": "tetragonal WSi₂(112)", "note": "WOCl3* moves an atom of the slab by 1.48 Å, so it doesn't simply lie on the face as that was cut. O* moves distant atoms of the slab by up to 0.49 Å, so its energy may include a change of the face itself.", "rev-vdW-DF2": -0.98, "r²SCAN+rVV10": -1.19, "optB88-vdW": -0.92, "RPBE": -1.15}], "agreement": {"margin": 0.05, "all methods but RPBE": {"on_each_member's_sign": {"agree": 2, "disagree": 0}, "on_each_pair's_order": {"agree": 1, "disagree": 0}}, "all methods": {"on_each_member's_sign": {"agree": 2, "disagree": 0}, "on_each_pair's_order": {"agree": 1, "disagree": 0}}, "r²SCAN+rVV10 against rev-vdW-DF2": {"on_each_member's_sign": {"agree": 2, "disagree": 0}, "on_each_pair's_order": {"agree": 1, "disagree": 0}, "mean_difference": -0.14, "mean_absolute_difference_as_percent_of_the_mean_size": 20.4, "mean_absolute_difference_in_changes_between_members_as_percent_of_their_mean_size": 23.7}, "optB88-vdW against rev-vdW-DF2": {"on_each_member's_sign": {"agree": 2, "disagree": 0}, "on_each_pair's_order": {"agree": 1, "disagree": 0}, "mean_difference": 0.05, "mean_absolute_difference_as_percent_of_the_mean_size": 7.3, "mean_absolute_difference_in_changes_between_members_as_percent_of_their_mean_size": 3.4}, "RPBE against rev-vdW-DF2": {"on_each_member's_sign": {"agree": 2, "disagree": 0}, "on_each_pair's_order": {"agree": 1, "disagree": 0}, "mean_difference": -0.065, "mean_absolute_difference_as_percent_of_the_mean_size": 15.3, "mean_absolute_difference_in_changes_between_members_as_percent_of_their_mean_size": 35.6}}}, {"quantity": "the barrier, as the rise from the reactants to the highest of them, the top and the products, in eV", "methods_and_checks": ["Plane-wave PAW DFT. rev-vdW-DF2 made the structures and vibrations, from starts that learned potentials proposed, and r²SCAN+rVV10, optB88-vdW and RPBE are single points on those structures. optB88-vdW is close kin to rev-vdW-DF2, so their agreement shows little, and RPBE has no dispersion, so it binds large fragments too weakly. A star marks what is adsorbed. Each fragment is alone in its cell on a clean face, where a film that grows is crowded and rough. Energies are electronic, with no zero-point energy unless they say so. Against 15 barriers of small molecules on Ru, Rh, Ir and NiAl, derived from measurements (three are those of functionals that match molecular beams, one of them RPBE), the mean absolute error was 0.41 eV (46% of the mean size) in rev-vdW-DF2, 0.50 (55%) in r²SCAN+rVV10, 0.35 (39%) in optB88-vdW and 0.16 (18%) in RPBE. On average rev-vdW-DF2 put the 7 from the gas 0.56 eV (77%) too low, the 5 splittings on the surface 0.29 eV (31%) too low and the 3 recombinations 0.28 eV (22%) too high. In rev-vdW-DF2, 29 differences between them of over 0.2 eV (0.87 on average) were 58% off, and 86% had the right sign. So rev-vdW-DF2 missed our pass mark (0.2 eV and 25%, with differences under 50% off and 85% right in sign). RPBE met it. Trends between faces are barely tested. No measured case had a halogen, a precursor or a large ligand, or was on Mo or a silicide. In all 26 whole reactions that were checked against tabulated enthalpies (of metal halides, carbonyls and RuO₄), all four methods put the way from the gaseous precursor to the film too far uphill, by a mean 1.6 to 1.9 eV a molecule (47% to 57% of the mean size). Their spread doesn't show this error, and how it's shared among the steps is unknown."], "members": [{"member": "W(110)", "note": "Further bonds part past its top. On a rigid slab the saddle has no imaginary mode, so its lowest one is left out of the rates.", "rev-vdW-DF2": 0.61, "r²SCAN+rVV10": 0.57, "optB88-vdW": 0.64, "RPBE": 0.94}, {"member": "tetragonal WSi₂(112)", "note": "Further bonds part past its top. WOCl3* moves an atom of the slab by 1.48 Å, so it doesn't simply lie on the face as that was cut. O* moves distant atoms of the slab by up to 0.49 Å, so its energy may include a change of the face itself. On a rigid slab the saddle has no imaginary mode, so its lowest one is left out of the rates.", "rev-vdW-DF2": 0.2, "r²SCAN+rVV10": 0.14, "optB88-vdW": 0.26, "RPBE": 0.21}], "agreement": {"margin": 0.05, "all methods but RPBE": {"on_each_member's_sign": {"agree": 2, "disagree": 0}, "on_each_pair's_order": {"agree": 1, "disagree": 0}}, "all methods": {"on_each_member's_sign": {"agree": 2, "disagree": 0}, "on_each_pair's_order": {"agree": 1, "disagree": 0}}, "r²SCAN+rVV10 against rev-vdW-DF2": {"on_each_member's_sign": {"agree": 2, "disagree": 0}, "on_each_pair's_order": {"agree": 1, "disagree": 0}, "mean_difference": -0.05, "mean_absolute_difference_as_percent_of_the_mean_size": 12.3, "mean_absolute_difference_in_changes_between_members_as_percent_of_their_mean_size": 4.9}, "optB88-vdW against rev-vdW-DF2": {"on_each_member's_sign": {"agree": 2, "disagree": 0}, "on_each_pair's_order": {"agree": 1, "disagree": 0}, "mean_difference": 0.045, "mean_absolute_difference_as_percent_of_the_mean_size": 11.1, "mean_absolute_difference_in_changes_between_members_as_percent_of_their_mean_size": 7.3}, "RPBE against rev-vdW-DF2": {"on_each_member's_sign": {"agree": 2, "disagree": 0}, "on_each_pair's_order": {"agree": 1, "disagree": 0}, "mean_difference": 0.17, "mean_absolute_difference_as_percent_of_the_mean_size": 42.0, "mean_absolute_difference_in_changes_between_members_as_percent_of_their_mean_size": 78.0}}}]}